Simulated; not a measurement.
{"formula": "Co2AlO4", "space_group": "Imma", "property": "infrared spectrum", "method": {"name": "r²SCAN+U (U = 2.3 eV on Co), from the harmonic vibrations at Γ and the Born charges, with those charges from Berry phases, and with the electronic permittivity in HSE06", "program": "dft", "known_error": "In our tests of r²SCAN on 200 measured infrared and Raman lines of 41 crystals, half of the frequencies were within 1.6% and nine in ten within 7%, soft ones worst, but no intensity was compared with a measurement; none of those tests was on a magnet."}, "notes": ["In our tests HSE06's electronic permittivity was 5% below the measured one in MnO, and 7 to 25% below PBEsol+U's in four oxides.", "By symmetry, the optical modes are 5Ag + 2B1g + 4B2g + 4B3g, seen in Raman spectra alone; 8B1u + 6B2u + 6B3u, seen in infrared spectra alone; and 4Au, seen in neither.", "Only a few kinds of bond are examined in naming a mode's motion, so it may also stretch others.", "The magnetic order has less symmetry than the atoms, and the modes are averaged over its domains, so any splitting that it causes is left out.", "The lines are at their harmonic, transverse frequencies. Stability away from Γ wasn't calculated. Intensities are areas, averaged over directions and for a mole of the formula as it's written. A relative one has the largest as 100, and is null where symmetry forbids the line. Brackets give the direction of the field that is absorbed. Only the main shares of the kinetic energy are given.", "The remaining notes are on the crystal's structure and ground state.", "In our tests on oxides, the gap in r²SCAN with a U missed measured ones by 0.5 eV on average, and was about as often too wide as too narrow.", "r²SCAN+U can choose the wrong magnetic order, or give one to a crystal that really has none."], "caution": "Some of these results are doubtful; see the notes after them.", "structure": {"cell": {"a": 5.706, "b": 5.75, "c": 8.087}, "sites": [["Co", "4a", 0, 0, 0], ["Co", "4e", 0, 0.25, 0.6271], ["Al", "4c", 0.25, 0.25, 0.25], ["O", "8h", 0, 0.0308, 0.2379], ["O", "8i", 0.2238, 0.25, 0.0157]], "relaxed_in": "r²SCAN+U (U = 2.3 eV on Co)", "starting_structure": "a calculated one from the Materials Project"}, "values": {"infrared_active_lines": 20, "strongest_line_cm-1": 529, "its_intensity_km_per_mol": 808, "total_intensity_km_per_mol": 4244, "highest_polar_longitudinal_frequency_cm-1": 764, "lines": [{"frequency_cm-1": 201, "symmetry": "B2g", "relative_intensity": null, "raman_active": true, "kinetic_energy": "Co 93%"}, {"frequency_cm-1": 203, "symmetry": "Ag", "relative_intensity": null, "raman_active": true, "kinetic_energy": "Co 92%"}, {"frequency_cm-1": 204, "symmetry": "B3g", "relative_intensity": null, "raman_active": true, "kinetic_energy": "Co 90%"}, {"frequency_cm-1": 219, "symmetry": "B2u (∥ b)", "relative_intensity": 8, "raman_active": false, "kinetic_energy": "Co 84%, O 15%"}, {"frequency_cm-1": 226, "symmetry": "B3u (∥ a)", "relative_intensity": 5, "raman_active": false, "kinetic_energy": "Co 67%, Al 17%, O 16%"}, {"frequency_cm-1": 228, "symmetry": "B1u (∥ c)", "relative_intensity": 5, "raman_active": false, "kinetic_energy": "Co 78%"}, {"frequency_cm-1": 242, "symmetry": "B2u (∥ b)", "relative_intensity": 0, "raman_active": false, "kinetic_energy": "Co 62%, O 26%"}, {"frequency_cm-1": 250, "symmetry": "Au", "relative_intensity": null, "raman_active": false, "kinetic_energy": "Co 49%, Al 26%, O 25%"}, {"frequency_cm-1": 260, "symmetry": "B3u (∥ a)", "relative_intensity": 0, "raman_active": false, "kinetic_energy": "Al 54%, O 26%, Co 20%"}, {"frequency_cm-1": 368, "symmetry": "B1u (∥ c)", "relative_intensity": 7, "raman_active": false, "kinetic_energy": "Co 73%, Al 24%"}, {"frequency_cm-1": 370, "symmetry": "Au", "relative_intensity": null, "raman_active": false, "kinetic_energy": "Al 66%, Co 32%"}, {"frequency_cm-1": 378, "symmetry": "B1g", "relative_intensity": null, "raman_active": true, "kinetic_energy": "O 100%", "motion": "stretches Al–O"}, {"frequency_cm-1": 391, "symmetry": "B3g", "relative_intensity": null, "raman_active": true, "kinetic_energy": "O 100%", "motion": "stretches Co–O"}, {"frequency_cm-1": 404, "symmetry": "B2g", "relative_intensity": null, "raman_active": true, "kinetic_energy": "O 100%", "motion": "stretches Al–O"}, {"frequency_cm-1": 444, "symmetry": "B3u (∥ a)", "relative_intensity": 17, "raman_active": false, "kinetic_energy": "Al 61%, Co 28%"}, {"frequency_cm-1": 453, "symmetry": "Ag", "relative_intensity": null, "raman_active": true, "kinetic_energy": "O 100%"}, {"frequency_cm-1": 455, "symmetry": "B1u (∥ c)", "relative_intensity": 6, "raman_active": false, "kinetic_energy": "Al 48%, Co 42%"}, {"frequency_cm-1": 462, "symmetry": "B2u (∥ b)", "relative_intensity": 1, "raman_active": false, "kinetic_energy": "Al 44%, Co 42%"}, {"frequency_cm-1": 474, "symmetry": "B1g", "relative_intensity": null, "raman_active": true, "kinetic_energy": "O 100%", "motion": "stretches Co–O"}, {"frequency_cm-1": 480, "symmetry": "B2u (∥ b)", "relative_intensity": 54, "raman_active": false, "kinetic_energy": "O 67%, Co 20%", "motion": "stretches Co–O"}, {"frequency_cm-1": 500, "symmetry": "Au", "relative_intensity": null, "raman_active": false, "kinetic_energy": "O 77%, Co 18%", "motion": "stretches Co–O"}, {"frequency_cm-1": 502, "symmetry": "B3g", "relative_intensity": null, "raman_active": true, "kinetic_energy": "O 93%", "motion": "stretches Co–O"}, {"frequency_cm-1": 502, "symmetry": "B3u (∥ a)", "relative_intensity": 20, "raman_active": false, "kinetic_energy": "O 69%, Al 30%", "motion": "stretches Al–O"}, {"frequency_cm-1": 528, "symmetry": "Ag", "relative_intensity": null, "raman_active": true, "kinetic_energy": "O 94%", "motion": "stretches Co–O"}, {"frequency_cm-1": 529, "symmetry": "B1u (∥ c)", "relative_intensity": 100, "raman_active": false, "kinetic_energy": "O 65%, Al 20%", "motion": "stretches Co–O and Al–O"}, {"frequency_cm-1": 537, "symmetry": "B2g", "relative_intensity": null, "raman_active": true, "kinetic_energy": "O 95%", "motion": "stretches Co–O"}, {"frequency_cm-1": 538, "symmetry": "B2u (∥ b)", "relative_intensity": 68, "raman_active": false, "kinetic_energy": "O 73%, Co 26%", "motion": "stretches Co–O"}, {"frequency_cm-1": 548, "symmetry": "B3u (∥ a)", "relative_intensity": 96, "raman_active": false, "kinetic_energy": "O 65%, Co 19%, Al 16%", "motion": "stretches Al–O and Co–O"}, {"frequency_cm-1": 558, "symmetry": "B1u (∥ c)", "relative_intensity": 7, "raman_active": false, "kinetic_energy": "O 61%, Al 26%"}, {"frequency_cm-1": 571, "symmetry": "Au", "relative_intensity": null, "raman_active": false, "kinetic_energy": "O 96%", "motion": "stretches Al–O"}, {"frequency_cm-1": 583, "symmetry": "B1u (∥ c)", "relative_intensity": 2, "raman_active": false, "kinetic_energy": "Al 47%, O 42%"}, {"frequency_cm-1": 627, "symmetry": "B3g", "relative_intensity": null, "raman_active": true, "kinetic_energy": "O 97%", "motion": "stretches Co–O"}, {"frequency_cm-1": 633, "symmetry": "Ag", "relative_intensity": null, "raman_active": true, "kinetic_energy": "O 98%", "motion": "stretches Co–O"}, {"frequency_cm-1": 643, "symmetry": "B2u (∥ b)", "relative_intensity": 59, "raman_active": false, "kinetic_energy": "O 74%, Al 16%", "motion": "stretches Co–O"}, {"frequency_cm-1": 648, "symmetry": "B2g", "relative_intensity": null, "raman_active": true, "kinetic_energy": "O 98%"}, {"frequency_cm-1": 663, "symmetry": "B1u (∥ c)", "relative_intensity": 46, "raman_active": false, "kinetic_energy": "O 77%", "motion": "stretches Co–O"}, {"frequency_cm-1": 675, "symmetry": "B3u (∥ a)", "relative_intensity": 22, "raman_active": false, "kinetic_energy": "O 82%", "motion": "stretches Co–O"}, {"frequency_cm-1": 743, "symmetry": "B1u (∥ c)", "relative_intensity": 0, "raman_active": false, "kinetic_energy": "O 97%", "motion": "stretches Co–O and Al–O"}, {"frequency_cm-1": 748, "symmetry": "Ag", "relative_intensity": null, "raman_active": true, "kinetic_energy": "O 100%", "motion": "stretches Co–O"}]}, "ground_state": {"method": "r²SCAN+U", "program": "dft", "energy_above_hull_meV_per_atom": 0, "magnetic_order": "antiferromagnetic"}, "notes_on_the_results": {"notes": ["The second strongest line, at 548 cm⁻¹, is 96% as strong as the strongest, so a small error could make them change places.", "The Born charges, as means over directions and each element's atoms, are 2.28 for Co, 3.00 for Al and −1.89 for O. A line's dipole needn't follow from the mean Born charges, since their principal values run from 1.72 to 3.21 for Co, from 2.09 to 3.92 for Al and from −2.28 to −1.43 for O."]}, "run_times": {"this_property": ["r²SCAN+U finite-difference Γ-point phonons with their ground state (28 atoms, 64 k-points, spin-polarised): 34 min on 16 vCPUs (AMD EPYC).", "r²SCAN+U single point with Berry-phase polarisation, 26 runs (28 atoms, 5×5×5 k-mesh, spin-polarised): 31 s to 2.6 min each on 16 vCPUs, summing to 43 min.", "HSE06 single point (28 atoms, 18 k-points, spin-polarised): 5.0 min on 16 vCPUs (AMD EPYC).", "HSE06 DFPT permittivity and Born charges with their ground state (28 atoms, 18 k-points, further k-points of its own for the field's response, spin-polarised): 3.8 min on 32 vCPUs (AMD EPYC).", "Together these used 24 vCPU-hours."]}}